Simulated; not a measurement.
{"series": "Wurtzites with 2 Be on cation sites and 2 O on anion sites, in a cell of 48 formula units, stress-free", "what_changes": "the host", "about": "These values are gathered from the members' own records, and the series may have further members that aren't given here. A pair of members is compared in the methods that have both. The methods disagree on it if two put it in opposite orders, each by more than any stated margin, and it's otherwise too close to tell if one is within that margin. Signs are counted likewise. A percentage is null where the mean size is within the margin. Agreement between methods doesn't show that they're right.", "quantities": [{"quantity": "the rock salt phase's energy over the wurtzite phase's, in meV per formula unit", "methods_and_checks": ["DFT, from structures that the learned potential PET-MAD proposed. Each semilocal functional has its own relaxations, and any other method is a single point on those of r²SCAN+rVV10. Rock salt's cations are always quasi-random. The nearest checks against measurements follow, for r²SCAN+rVV10. The dopant's share past which rock salt is lower than wurtzite, against where it first appears in films: 33% off on 4 values (mark 25%). This missed our marks. It's 49% against 35 to 40% in AlScN, 37% against 58% in ZnMgO, and 19% against 30% in AlCrN."], "members": [{"member": "AlN", "r²SCAN+rVV10": 309.1, "r²SCAN": 349.7, "PBEsol": 218.0, "LDA": 203.1, "HSE06": 300.7}, {"member": "GaN", "r²SCAN+rVV10": 861.1, "r²SCAN": 913.0, "PBEsol": 829.4, "LDA": 848.3, "HSE06": 921.2}, {"member": "Al0.75Sc0.25N", "r²SCAN+rVV10": 172.6, "r²SCAN": 216.0, "PBEsol": 91.5, "LDA": 70.4, "HSE06": 177.6}, {"member": "Al0.67Sc0.33N", "r²SCAN+rVV10": 115.0, "r²SCAN": 159.0, "PBEsol": 42.5, "LDA": 19.2, "HSE06": 124.8}], "agreement": {"margin": 2.0, "all methods": {"on_each_member's_sign": {"agree": 4, "disagree": 0}, "on_each_pair's_order": {"agree": 6, "disagree": 0}}, "r²SCAN against r²SCAN+rVV10": {"on_each_member's_sign": {"agree": 4, "disagree": 0}, "on_each_pair's_order": {"agree": 6, "disagree": 0}, "mean_difference": 45.0, "mean_absolute_difference_as_percent_of_the_mean_size": 12.3, "mean_absolute_difference_in_changes_between_members_as_percent_of_their_mean_size": 1.5}, "PBEsol against r²SCAN+rVV10": {"on_each_member's_sign": {"agree": 4, "disagree": 0}, "on_each_pair's_order": {"agree": 6, "disagree": 0}, "mean_difference": -69.1, "mean_absolute_difference_as_percent_of_the_mean_size": 19.0, "mean_absolute_difference_in_changes_between_members_as_percent_of_their_mean_size": 7.9}, "LDA against r²SCAN+rVV10": {"on_each_member's_sign": {"agree": 4, "disagree": 0}, "on_each_pair's_order": {"agree": 6, "disagree": 0}, "mean_difference": -79.2, "mean_absolute_difference_as_percent_of_the_mean_size": 21.7, "mean_absolute_difference_in_changes_between_members_as_percent_of_their_mean_size": 12.0}, "HSE06 against r²SCAN+rVV10": {"on_each_member's_sign": {"agree": 4, "disagree": 0}, "on_each_pair's_order": {"agree": 6, "disagree": 0}, "mean_difference": 16.6, "mean_absolute_difference_as_percent_of_the_mean_size": 5.7, "mean_absolute_difference_in_changes_between_members_as_percent_of_their_mean_size": 8.9}}}, {"quantity": "the wurtzite phase's gap, in eV", "methods_and_checks": ["DFT, from structures that the learned potential PET-MAD proposed. Each semilocal functional has its own relaxations, and any other method is a single point on those of r²SCAN+rVV10. The gap counts a defect's level. The nearest checks against measurements follow. The HSE06 gap, against AlScN, AlBN, AlYN and ZnMgO films: 12% off on 13 values (mark 10%); the changes are 39% off; 7 of 8 go the right way. This missed our marks."], "members": [{"member": "AlN", "r²SCAN+rVV10": 4.83, "r²SCAN": 4.84, "PBEsol": 4.05, "LDA": 4.34, "HSE06": 5.57}, {"member": "GaN", "r²SCAN+rVV10": 2.41, "r²SCAN": 2.42, "PBEsol": 1.92, "LDA": 2.14, "HSE06": 3.31}, {"member": "Al0.75Sc0.25N", "r²SCAN+rVV10": 3.88, "r²SCAN": 3.91, "PBEsol": 3.38, "LDA": 3.35, "HSE06": 4.77}, {"member": "Al0.67Sc0.33N", "r²SCAN+rVV10": 3.65, "r²SCAN": 3.69, "PBEsol": 3.14, "LDA": 3.08, "HSE06": 4.55}], "agreement": {"margin": 0.03, "all methods": {"on_each_member's_sign": {"agree": 4, "disagree": 0}, "on_each_pair's_order": {"agree": 6, "disagree": 0}}, "r²SCAN against r²SCAN+rVV10": {"on_each_member's_sign": {"agree": 4, "disagree": 0}, "on_each_pair's_order": {"agree": 6, "disagree": 0}, "mean_difference": 0.0225, "mean_absolute_difference_as_percent_of_the_mean_size": 0.6, "mean_absolute_difference_in_changes_between_members_as_percent_of_their_mean_size": 1.5}, "PBEsol against r²SCAN+rVV10": {"on_each_member's_sign": {"agree": 4, "disagree": 0}, "on_each_pair's_order": {"agree": 6, "disagree": 0}, "mean_difference": -0.57, "mean_absolute_difference_as_percent_of_the_mean_size": 15.4, "mean_absolute_difference_in_changes_between_members_as_percent_of_their_mean_size": 11.7}, "LDA against r²SCAN+rVV10": {"on_each_member's_sign": {"agree": 4, "disagree": 0}, "on_each_pair's_order": {"agree": 6, "disagree": 0}, "mean_difference": -0.465, "mean_absolute_difference_as_percent_of_the_mean_size": 12.6, "mean_absolute_difference_in_changes_between_members_as_percent_of_their_mean_size": 12.6}, "HSE06 against r²SCAN+rVV10": {"on_each_member's_sign": {"agree": 4, "disagree": 0}, "on_each_pair's_order": {"agree": 6, "disagree": 0}, "mean_difference": 0.857, "mean_absolute_difference_as_percent_of_the_mean_size": 23.2, "mean_absolute_difference_in_changes_between_members_as_percent_of_their_mean_size": 6.5}}}, {"quantity": "the barrier to uniform reversal by the layered hexagonal structure, in meV per formula unit", "methods_and_checks": ["DFT, from structures that the learned potential PET-MAD proposed. Each semilocal functional has its own relaxations, and any other method is a single point on those of r²SCAN+rVV10. A barrier is its top over the starting state, so it leaves out the larger climb from any lower structure on the way. Barriers have no measured values. The nearest checks against measurements follow, for r²SCAN+rVV10. The steepest slope of a uniform reversal's energy against its polarisation, in stress-free cells, against alloy films' coercive fields: 4.0 times as large on 9 values (mark 50%). This missed our marks. In clamped AlScN it's 6 times. Films switch by nuclei and moving walls. That slope's relative changes, against those of coercive fields: the changes are 39% off; 12 of 14 go the right way. This met our marks."], "members": [{"member": "AlN", "r²SCAN+rVV10": 227.1, "r²SCAN": 236.1, "PBEsol": 194.7, "LDA": 193.5, "HSE06": 225.6}, {"member": "GaN", "r²SCAN+rVV10": 465.4, "r²SCAN": 469.6, "PBEsol": 443.5, "LDA": 461.5, "HSE06": 465.6}, {"member": "Al0.75Sc0.25N", "r²SCAN+rVV10": 123.4, "r²SCAN": 133.9, "PBEsol": 88.5, "LDA": 81.6, "HSE06": 122.9}, {"member": "Al0.67Sc0.33N", "r²SCAN+rVV10": 91.3, "r²SCAN": 101.1, "PBEsol": 59.8, "LDA": 52.2, "HSE06": 90.9}], "agreement": {"margin": 2.0, "all methods": {"on_each_member's_sign": {"agree": 4, "disagree": 0}, "on_each_pair's_order": {"agree": 6, "disagree": 0}}, "r²SCAN against r²SCAN+rVV10": {"on_each_member's_sign": {"agree": 4, "disagree": 0}, "on_each_pair's_order": {"agree": 6, "disagree": 0}, "mean_difference": 8.38, "mean_absolute_difference_as_percent_of_the_mean_size": 3.7, "mean_absolute_difference_in_changes_between_members_as_percent_of_their_mean_size": 1.6}, "PBEsol against r²SCAN+rVV10": {"on_each_member's_sign": {"agree": 4, "disagree": 0}, "on_each_pair's_order": {"agree": 6, "disagree": 0}, "mean_difference": -30.2, "mean_absolute_difference_as_percent_of_the_mean_size": 13.3, "mean_absolute_difference_in_changes_between_members_as_percent_of_their_mean_size": 3.3}, "LDA against r²SCAN+rVV10": {"on_each_member's_sign": {"agree": 4, "disagree": 0}, "on_each_pair's_order": {"agree": 6, "disagree": 0}, "mean_difference": -29.6, "mean_absolute_difference_as_percent_of_the_mean_size": 13.1, "mean_absolute_difference_in_changes_between_members_as_percent_of_their_mean_size": 9.7}, "HSE06 against r²SCAN+rVV10": {"on_each_member's_sign": {"agree": 4, "disagree": 0}, "on_each_pair's_order": {"agree": 6, "disagree": 0}, "mean_difference": -0.55, "mean_absolute_difference_as_percent_of_the_mean_size": 0.3, "mean_absolute_difference_in_changes_between_members_as_percent_of_their_mean_size": 0.4}}}, {"quantity": "the barrier on the lowest free path found, in meV per formula unit", "methods_and_checks": ["DFT, from structures that the learned potential PET-MAD proposed. Each semilocal functional has its own relaxations, and any other method is a single point on those of r²SCAN+rVV10. A barrier is its top over the starting state, so it leaves out the larger climb from any lower structure on the way. On a free path the rows of atoms needn't reverse in step, so its barrier depends on the cell's size. The main method is r²SCAN+rVV10. The other methods have only the saddle that is highest in the main one. Barriers have no measured values. The nearest checks against measurements follow, for r²SCAN+rVV10. The steepest slope of a uniform reversal's energy against its polarisation, in stress-free cells, against alloy films' coercive fields: 4.0 times as large on 9 values (mark 50%). This missed our marks. In clamped AlScN it's 6 times. Films switch by nuclei and moving walls. That slope's relative changes, against those of coercive fields: the changes are 39% off; 12 of 14 go the right way. This met our marks."], "members": [{"member": "AlN", "r²SCAN+rVV10": 91.7, "r²SCAN": 88.2, "PBEsol": 89.4, "LDA": 92.8, "HSE06": 88.8}, {"member": "GaN", "r²SCAN+rVV10": 116.0, "r²SCAN": 110.3, "PBEsol": 108.2, "LDA": 115.8, "HSE06": 107.2}, {"member": "Al0.75Sc0.25N", "r²SCAN+rVV10": 65.4, "r²SCAN": 63.8, "PBEsol": 61.9, "LDA": 62.8, "HSE06": 63.0}, {"member": "Al0.67Sc0.33N", "r²SCAN+rVV10": 57.5, "r²SCAN": 54.6, "PBEsol": 55.0, "LDA": 55.2, "HSE06": 53.1}], "agreement": {"margin": 2.0, "all methods": {"on_each_member's_sign": {"agree": 4, "disagree": 0}, "on_each_pair's_order": {"agree": 6, "disagree": 0}}, "r²SCAN against r²SCAN+rVV10": {"on_each_member's_sign": {"agree": 4, "disagree": 0}, "on_each_pair's_order": {"agree": 6, "disagree": 0}, "mean_difference": -3.43, "mean_absolute_difference_as_percent_of_the_mean_size": 4.1, "mean_absolute_difference_in_changes_between_members_as_percent_of_their_mean_size": 6.4}, "PBEsol against r²SCAN+rVV10": {"on_each_member's_sign": {"agree": 4, "disagree": 0}, "on_each_pair's_order": {"agree": 6, "disagree": 0}, "mean_difference": -4.03, "mean_absolute_difference_as_percent_of_the_mean_size": 4.9, "mean_absolute_difference_in_changes_between_members_as_percent_of_their_mean_size": 8.7}, "LDA against r²SCAN+rVV10": {"on_each_member's_sign": {"agree": 4, "disagree": 0}, "on_each_pair's_order": {"agree": 6, "disagree": 0}, "mean_difference": -1.0, "mean_absolute_difference_as_percent_of_the_mean_size": 1.9, "mean_absolute_difference_in_changes_between_members_as_percent_of_their_mean_size": 6.5}, "HSE06 against r²SCAN+rVV10": {"on_each_member's_sign": {"agree": 4, "disagree": 0}, "on_each_pair's_order": {"agree": 6, "disagree": 0}, "mean_difference": -4.63, "mean_absolute_difference_as_percent_of_the_mean_size": 5.6, "mean_absolute_difference_in_changes_between_members_as_percent_of_their_mean_size": 10.3}}}, {"quantity": "the polarisation that reverses by the layered hexagonal structure, in μC/cm²", "methods_and_checks": ["DFT, from structures that the learned potential PET-MAD proposed. Each semilocal functional has its own relaxations, and any other method is a single point on those of r²SCAN+rVV10. The nearest checks against measurements follow, for r²SCAN+rVV10. The polarisation, against the remanent one of AlScN, AlBN, AlYN, AlGdN, GaScN and ZnMgO films: 7% off on 15 values (mark 10%); the changes are 37% off; 6 of 6 go the right way. This met our marks."], "members": [{"member": "AlN", "r²SCAN+rVV10": 134.4, "r²SCAN": 134.1, "PBEsol": 133.2, "LDA": 135.3}, {"member": "GaN", "r²SCAN+rVV10": 133.4, "r²SCAN": 132.8, "PBEsol": 132.9, "LDA": 135.7}, {"member": "Al0.75Sc0.25N", "r²SCAN+rVV10": 114.9, "r²SCAN": 115.3, "PBEsol": 113.4, "LDA": 114.2}, {"member": "Al0.67Sc0.33N", "r²SCAN+rVV10": 108.8, "r²SCAN": 109.6, "PBEsol": 106.6, "LDA": 106.5}], "agreement": {"margin": 0.3, "all methods": {"on_each_member's_sign": {"agree": 4, "disagree": 0}, "on_each_pair's_order": {"agree": 5, "disagree": 1}}, "r²SCAN against r²SCAN+rVV10": {"on_each_member's_sign": {"agree": 4, "disagree": 0}, "on_each_pair's_order": {"agree": 6, "disagree": 0}, "mean_difference": 0.075, "mean_absolute_difference_as_percent_of_the_mean_size": 0.4, "mean_absolute_difference_in_changes_between_members_as_percent_of_their_mean_size": 5.1}, "PBEsol against r²SCAN+rVV10": {"on_each_member's_sign": {"agree": 4, "disagree": 0}, "on_each_pair's_order": {"agree": 5, "disagree": 0, "too_close_to_tell": 1}, "mean_difference": -1.35, "mean_absolute_difference_as_percent_of_the_mean_size": 1.1, "mean_absolute_difference_in_changes_between_members_as_percent_of_their_mean_size": 5.7}, "LDA against r²SCAN+rVV10": {"on_each_member's_sign": {"agree": 4, "disagree": 0}, "on_each_pair's_order": {"agree": 5, "disagree": 1}, "mean_difference": 0.05, "mean_absolute_difference_as_percent_of_the_mean_size": 1.3, "mean_absolute_difference_in_changes_between_members_as_percent_of_their_mean_size": 16.2}}}]}